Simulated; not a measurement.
{"formula": "SnO", "space_group": "P4/nmm", "property": "dilute substitutional solute", "of": {"solute": "As"}, "method": {"name": "r²SCAN+rVV10 supercell, relaxed in a fixed cell and corrected for its strain", "program": "dft", "known_error": "In pure non-magnetic metals, plain r²SCAN missed 22 measured heats of solution by 0.13 eV on average and up to 0.5, 32 changes of volume by 0.6 Å³ and up to 3.8, with transition metals' the worst, and 18 bindings with a vacancy by 0.07 eV and up to 0.2, and all three heats at saturation were 0.3 to 0.7 eV too high; no compound was checked."}, "notes": ["One atom of As took the place of one of Sn or O in a supercell of 64 atoms that repeats every 10.7 Å, and the atoms were relaxed in the fixed cell. Each of two unlike sites was calculated.", "No site between the atoms was calculated. Each relaxation kept its starting symmetry, so a lower form with less would have been missed. Zero-point motion and the entropy of vibrations are left out.", "The values leave out spin–orbit coupling."], "caution": "Some of these results are doubtful; see the notes after them.", "values": {"replaces": "Sn", "heat_of_solution_from_its_element_eV": 2.15, "chemical_potential_of_the_replaced_atom_for_that_heat_from_its_element_eV": 0.0, "heat_of_solution_at_saturation_eV": 2.35, "change_of_volume_Å3_per_solute_atom": -8.8, "strongest_binding_with_a_neighbouring_vacancy_eV": 0.99, "that_vacancy_is_of": "Sn"}, "structure": {"origin_choice": 2, "cell": {"a": 3.794, "c": 4.767}, "sites": [["Sn", "2c", 0.25, 0.25, 0.2403], ["O", "2a", 0.75, 0.25, 0]], "relaxed_in": "r²SCAN+rVV10", "starting_structure": "a measured one from the Crystallography Open Database"}, "ground_state": {"method": "r²SCAN+rVV10", "program": "dft", "energy_above_hull_meV_per_atom": 39, "magnetic_order": "none"}, "notes_on_the_results": {"notes": ["Its heat of solution on Sn is 2.15 eV, counted from grey As (space group R-3m). That is for the growth of the host that favours the solute most, with a chemical potential, counted from the element at 0 K, of 0.00 eV for Sn, in equilibrium with solid SnO₂ from the Materials Project. It would be 2.84 eV on O, in the growth that favours each. At saturation the heat on Sn is 2.35 eV, with chemical potentials, counted from the elements at 0 K, of −0.20 eV for As and 0.00 eV for Sn, in equilibrium with solid SnO₂ from the Materials Project and solid Sn₄As₃ from the Materials Project. The higher that is, the less dissolves. The host lies 39 meV per atom above its competing phases, which set the chemical potentials. Its own atoms' are on average that much higher, and one element's may be several times that, which would shift the heats.", "Relaxing moves the nearest atoms: 4 O by 0.10 Å inwards on average. By the cell's stress and the host's bulk modulus, each atom of As would shrink the crystal by 8.8 Å³, or 51% of a mean atom's volume. For the fixed cell's strain, 0.01 eV has been taken off its energy there. No moment was put on the solute.", "Its binding energy with a vacancy of Sn at 3.79 Å is 0.99 eV, so they attract. There the As, which is on Sn, moves 0.05 Å towards the empty site. With other neighbours it is 0.96 eV for Sn at 3.53 Å, 0.55 eV for Sn at 3.65 Å and 0.51 eV for O at 2.22 Å. Each is counted from the solute and the vacancy in cells of their own, with every cell corrected for its strain. A lone vacancy takes 1.37 eV on O and 1.63 eV on Sn, in the growth for which the heat of solution is given.", "Only the neutral solute was calculated. The host's bands only touch or overlap slightly, so the real crystal may have a gap, and a charged solute may then cost less.", "The remaining notes are on the crystal's structure and ground state.", "Only estimates put some other structures of this formula higher, so one may still be lower. They rest partly on a stored DFT result in the DFT code's r²SCAN+rVV10, and partly on structures that a learned potential relaxed, and DFT didn't.", "The ground state's bands, in r²SCAN+rVV10, touch or overlap only slightly, and that functional can close a real gap."]}, "run_times": {"this_property": ["Choice of a supercell: 3 s on 16 vCPUs (AMD EPYC).", "r²SCAN+rVV10 single point, 3 runs (4 atoms, 576 k-points): 5 s each on 4 vCPUs, summing to 15 s.", "r²SCAN+rVV10 single point, 16 runs: from 34 s (63 atoms, 16 k-points, spin-polarised) to 70 s (63 atoms, 36 k-points) on 16 vCPUs (AMD EPYC), summing to 14 min.", "r²SCAN+rVV10 relaxation in a fixed cell, 16 runs (16 k-points): from 25 s (64 atoms, 4 steps) to 93 s (63 atoms, 8 steps) on 16 vCPUs (AMD EPYC), summing to 13 min.", "Together these used 7.1 vCPU-hours.", "Its runs, timed or not, include those on the perfect crystal, but not any shared ones behind its elements' energies and its competing phases."]}}